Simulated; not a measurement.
{"formula": "K3CaNp2O9", "space_group": "P3m1", "property": "electric field gradients and quadrupole couplings", "method": {"name": "r²SCAN+U (U = 1 eV on Np)", "program": "dft", "known_error": "In our tests on 74 crystals, none a known magnet or with a U, 83 quadrupole couplings lay typically 10% from the measured ones, but small ones can be far off, and in four salts with nearly degenerate d orbitals Fe's Mössbauer splittings were mostly 1.6 to 3 times too large."}, "notes": ["The gradients are for atoms at rest. Vzz is the tensor's principal value of largest size. A coupling is the size of eQVzz/h, for the isotope's tabulated quadrupole moment Q (Stone, IAEA, INDC(NDS)-0833, 2021). A site's number counts its element's sites in the structure's order.", "Spin–orbit coupling is left out, which can move the gradients at and beside Np. In our tests it moved some heavy elements' by next to nothing, and Bi's in Bi₂Se₃ by over half.", "The gradients are those of the magnetic state, whose order, uneven filling of the orbitals or slight distortion can give a site a gradient or an asymmetry that the structure's symmetry forbids. Where it makes a site's atoms differ, the largest is given. An NQR line leaves out the hyperfine field of that order, which would split it.", "The remaining notes are on the crystal's structure and ground state.", "The ground state's moments on neptunium are the spins alone, without the orbital moments that spin–orbit coupling brings. The real moments on neptunium, and their order, may be quite different, or they may vanish.", "With spin–orbit coupling a gap in r²SCAN+U is usually too narrow, so it needn't be nearer the real one than the gap without.", "r²SCAN+U can choose the wrong magnetic order, or give one to a crystal that really has none.", "With a U, an order of the f orbitals can distort a crystal far more than it really does."], "caution": "The crystal's structure or ground state is in some doubt; see the notes after the results.", "structure": {"cell": {"a": 6.037, "c": 7.416}, "sites": [["K", "1a", 0, 0, 0], ["K", "1b", "1/3", "2/3", 0.3362], ["K", "1c", "2/3", "1/3", 0.6483], ["Ca", "1a", 0, 0, 0.4923], ["Np", "1b", "1/3", "2/3", 0.8301], ["Np", "1c", "2/3", "1/3", 0.1616], ["O", "3d", 0.1798, 0.8202, 0.6796], ["O", "3d", 0.4961, 0.5039, 0.9909], ["O", "3d", 0.822, 0.178, 0.3114]], "relaxed_in": "r²SCAN+U (U = 1 eV on Np)", "starting_structure": "a calculated one from the Alexandria database"}, "values": {"sites": {"K1": {"Vzz_1e21_V_per_m2": -0.3, "asymmetry": 0.0, "Vzz_axis": "along c", "isotope": "39K", "quadrupole_coupling_size_MHz": 0.439, "highest_NQR_line_MHz": 0.219}, "K2": {"Vzz_1e21_V_per_m2": 0.32, "asymmetry": 0.0, "Vzz_axis": "along c", "isotope": "39K", "quadrupole_coupling_size_MHz": 0.47, "highest_NQR_line_MHz": 0.235}, "K3": {"Vzz_1e21_V_per_m2": -0.137, "asymmetry": 0.0, "Vzz_axis": "along c", "isotope": "39K", "quadrupole_coupling_size_MHz": 0.199, "highest_NQR_line_MHz": 0.1}, "Ca": {"Vzz_1e21_V_per_m2": -0.35, "asymmetry": 0.0, "isotope": "43Ca", "quadrupole_coupling_size_MHz": 0.343, "highest_NQR_line_MHz": 0.074}, "Np1": {"Vzz_1e21_V_per_m2": null}, "Np2": {"Vzz_1e21_V_per_m2": null}, "O1": {"Vzz_1e21_V_per_m2": 2.99, "asymmetry": 0.05, "isotope": "17O", "quadrupole_coupling_size_MHz": 1.85, "highest_NQR_line_MHz": 0.555}, "O2": {"Vzz_1e21_V_per_m2": 5.54, "asymmetry": 0.03, "isotope": "17O", "quadrupole_coupling_size_MHz": 3.43, "highest_NQR_line_MHz": 1.03}, "O3": {"Vzz_1e21_V_per_m2": 1.89, "asymmetry": 0.19, "isotope": "17O", "quadrupole_coupling_size_MHz": 1.17, "highest_NQR_line_MHz": 0.349}}}, "ground_state": {"method": "r²SCAN+U", "program": "dft", "energy_above_hull_meV_per_atom": 59, "magnetic_order": "ferromagnetic", "kind_of_order_is_decided_in_this_method": false}, "notes_on_the_results": {"notes": ["In 10²¹ V/m², Vzz comes out as +8.83 (asymmetry 0.00) at Np1 and +14.3 (asymmetry 0.00) at Np2. That isn't given as a value, since the f shell may be partly filled, and this calculation can't be relied on for which of its orbitals are filled.", "The remaining notes are on the crystal's structure and ground state.", "The crystal's relaxation began in space group P-3m1 with 15 atoms in the primitive cell, and didn't keep that symmetry.", "The magnetic order is undecided, since the lowest states are too close to rank with confidence.", "The electrons with a U may settle in several states, and this is the lowest that a search found in this cell."]}, "run_times": {"this_property": ["r²SCAN+U single point with electric field gradients (15 atoms, 144 k-points, spin-polarised): 91 s on 4 vCPUs (Intel Xeon)."]}}